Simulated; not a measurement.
{"material": "amorphous SiO₂/largely crystalline HfO₂ with an oxide layer of 75% Ce and 25% Sc", "family": "dipole layers between amorphous silica and largely crystalline hafnia", "design": {"dopant": "Ce", "codopant": "Sc", "share": 25}, "added_cations_1e14_per_cm2": {"Ce": 5.44, "Sc": 1.81}, "method": "Learned potentials made this structure. NEP89 quenched the two films, and PET-MAD relaxed them, and then, with every mass set to 25 u, melted the middle of the stack at 5000 K, held it at 3200 K for 4.5 ps, cooled it to 1400 K in 9 ps and then to 100 K, and relaxed it. r²SCAN at 500 eV (PAW, Γ point, dipole correction) then relaxed it for up to 12 steps, towards 0.12 eV/Å. Atoms tagged 0 stayed where the potentials put them, and those tagged 2 moved as one body. The undoped stacks' and crystalline oxides' values were calculated beforehand in the DFT code, with the same PAW files. A threshold shift is the vacuum step of a blank, which is the same stack with a layer of HfO₂, less this stack's.", "check_against_measurements": "This method missed its check: for six elements, differences between mean shifts were 0.32 V off, where 0.25 was allowed and predicting no change gives 0.44. That supports a large change's direction, and not its size. The other quantities are unchecked. No measured shift was compared for Ce. Measured with Sc alone, in other stacks: −0.05 V for a whole film of its oxide, with fixed charge taken out (Adachi et al., ECS Transactions 11(4), 157, 2007).", "limits": "There is no silicon channel, gate metal or fixed charge, and the layer was put at the interface by hand. The potentials have no explicit long-range electrostatics. PET-MAD's energies favour large dipoles more than r²SCAN's do, so it probably exaggerates differences between layers. The slab's free faces can set its gap. The melt's height is fixed by an assumed volume for each oxide, which the added thickness mostly repeats.", "note": "This is one small glass. Its step scatters from glass to glass by 0.6 to 1.2 V, depending on the layer, so only the mean of many is a prediction. A state's shares are as the DFT code divides it among the atoms, and another division would give other shares.", "zero_of_the_shifts": "The blank only adds HfO₂ to HfO₂, which should shift nothing, yet its vacuum step lies 0.26 ± 0.05 V from that of the stack with no layer, for an unknown cause. So the zero of these shifts is unsure by about that much, and those from the blank were mostly more negative than the measured ones.", "threshold_shift_of_all_cells_V": {"mean": -0.376, "standard_error": 0.057, "cells": 125, "mean_from_the_stack_with_no_layer": -0.111}, "r2SCAN": {"vacuum_step_hafnia_less_silica_eV": -0.733, "slab_gap_eV": 1.422, "highest_filled_state_shares": {"O": 0.94, "Si": 0.0, "Hf": 0.04, "Ce": 0.01, "Sc": 0.0}, "lowest_empty_state_shares": {"O": 0.04, "Si": 0.0, "Hf": 0.0, "Ce": 0.95, "Sc": 0.0}, "threshold_shift_V": -0.885, "largest_force_left_eV_per_angstrom": 0.075, "dopants": {"Ce": {"effective_coordination_number": 4.72, "oxygen_bond_angstrom": 2.2, "share_of_its_oxygens_on_Si": 0.33, "share_of_its_oxygens_on_Hf": 0.67}, "Sc": {"effective_coordination_number": 4.75, "oxygen_bond_angstrom": 2.061, "share_of_its_oxygens_on_Si": 0.5, "share_of_its_oxygens_on_Hf": 0.5}}, "Si_O_Si_bridges": 42, "oxygens_on_one_Si": 12, "O_O_bonds": 0}, "structure_from_the_learned_potentials": {"cell_angstrom": [10.5, 10.5, 30.0], "elements": "O O O O O O Si Si O Si Si O Si Si O O O Si O O O O O Si O Si O O O O O O Si O O Si Si Si O Si O O O O Si O O O Si O O Si Si Si O Si O O O Si O Si O O O Si O O O Si O O O Hf O Hf O O Hf O O O O O Hf Hf O O O O O O Hf O Hf O O O O Hf O O O O O O Hf Hf Hf Hf O O Hf O O O Hf Hf O O O Hf O O O Hf Hf Hf O Hf O O O Hf Hf O O Hf O O O O O Hf O O O Ce O O O O O Sc O O O O Ce Ce O O Ce O Ce Ce Sc", "tags": "01001011010111000000111110000110010111011001010100001110001000111111111121122112221212221211211211112221111212112222212221212222212112111211211111111111111111111111111", "positions_angstrom": [[6.141, 8.973, 7.685], [8.965, 3.607, 11.093], [9.391, 1.949, 9.444], [10.166, 5.298, 6.638], [0.89, 7.862, 10.331], [6.963, 2.756, 8.797], [8.387, 3.212, 9.562], [8.545, 6.94, 13.487], [1.742, 6.793, 5.866], [4.847, 8.92, 10.794], [8.683, 5.002, 7.245], [8.623, 0.242, 11.511], [2.677, 6.202, 13.703], [0.607, 2.14, 16.078], [5.403, 3.307, 6.839], [3.148, 7.397, 8.043], [1.824, 9.548, 8.368], [3.17, 6.574, 6.639], [3.683, 3.306, 8.817], [4.172, 9.455, 9.434], [2.322, 9.781, 14.431], [1.664, 5.384, 19.065], [0.408, 5.4, 10.82], [3.046, 3.546, 10.318], [4.963, 7.345, 10.465], [0.199, 6.823, 6.389], [8.494, 9.266, 6.961], [4.538, 7.1, 5.91], [6.724, 8.22, 5.389], [3.876, 2.757, 11.435], [2.595, 4.578, 13.492], [7.877, 6.436, 7.023], [0.592, 8.653, 8.955], [1.424, 3.172, 10.49], [10.077, 9.801, 9.438], [9.015, 0.389, 9.928], [0.477, 6.844, 11.504], [7.056, 0.066, 12.072], [7.638, 0.006, 9.199], [5.742, 5.628, 12.966], [2.156, 1.96, 13.538], [3.407, 5.007, 6.89], [8.854, 4.558, 8.818], [1.073, 3.557, 15.341], [5.357, 8.448, 6.328], [1.652, 6.916, 12.634], [4.016, 9.436, 6.67], [0.212, 3.599, 12.836], [8.147, 7.855, 6.178], [7.968, 3.675, 6.559], [6.979, 1.038, 6.851], [7.304, 10.127, 7.672], [1.52, 3.419, 13.802], [4.822, 5.789, 10.219], [10.292, 7.219, 16.527], [4.506, 4.257, 7.806], [0.11, 7.644, 7.791], [5.345, 5.358, 8.719], [6.284, 9.614, 10.996], [3.329, 9.028, 8.118], [9.567, 7.525, 5.411], [6.842, 2.643, 7.187], [6.527, 1.605, 12.163], [8.906, 5.633, 14.407], [4.071, 9.131, 12.192], [2.686, 0.841, 14.626], [3.325, 5.179, 10.475], [4.572, 8.183, 16.039], [5.765, 5.174, 11.397], [0.127, 3.884, 11.216], [9.483, 7.031, 12.137], [6.757, 9.831, 13.492], [10.406, 3.606, 24.609], [3.463, 4.139, 19.218], [8.509, 2.899, 18.966], [10.404, 10.297, 23.084], [5.154, 9.178, 22.796], [7.219, 1.76, 14.882], [5.218, 6.822, 20.548], [5.154, 6.456, 22.597], [5.155, 3.927, 22.787], [6.902, 3.607, 24.606], [8.461, 5.439, 18.787], [8.654, 9.182, 22.791], [5.151, 1.519, 20.51], [6.904, 5.045, 23.077], [10.406, 6.413, 24.549], [10.402, 1.163, 24.56], [3.46, 2.634, 20.744], [1.653, 9.177, 22.792], [6.887, 2.63, 20.868], [5.191, 0.184, 18.97], [1.653, 7.704, 24.181], [3.427, 7.858, 20.572], [5.099, 6.605, 17.174], [8.655, 3.932, 22.795], [4.302, 0.963, 14.406], [1.706, 0.176, 18.913], [3.519, 5.328, 17.268], [6.942, 9.432, 19.122], [5.162, 1.206, 22.6], [8.654, 6.459, 22.594], [3.401, 8.853, 24.611], [6.92, 0.078, 20.902], [10.439, 2.564, 20.651], [0.041, 4.857, 17.256], [6.906, 4.053, 19.418], [1.654, 2.458, 24.185], [8.664, 6.718, 20.408], [5.153, 7.706, 24.183], [10.303, 5.27, 20.838], [2.138, 6.744, 15.118], [10.406, 5.043, 23.077], [3.405, 6.41, 24.553], [1.658, 6.454, 22.595], [10.402, 8.854, 24.608], [3.404, 10.291, 23.083], [8.802, 5.667, 16.563], [6.903, 6.413, 24.552], [6.904, 8.855, 24.609], [8.655, 1.211, 22.6], [1.703, 1.496, 20.481], [1.656, 3.924, 22.791], [4.329, 6.438, 13.445], [3.405, 3.604, 24.608], [3.405, 5.043, 23.078], [8.653, 7.709, 24.179], [5.156, 2.459, 24.182], [3.407, 1.162, 24.552], [8.687, 1.504, 20.554], [1.65, 1.204, 22.602], [5.312, 8.028, 18.679], [2.015, 1.279, 16.054], [6.904, 10.297, 23.084], [10.465, 3.913, 19.052], [10.458, 7.798, 20.557], [3.41, 0.105, 20.928], [8.654, 2.459, 24.186], [1.788, 7.896, 18.472], [8.344, 3.731, 16.126], [6.908, 1.164, 24.56], [8.607, 0.257, 18.968], [6.957, 5.347, 20.981], [1.676, 6.738, 20.489], [9.946, 1.589, 15.047], [10.386, 2.201, 17.498], [5.212, 2.985, 18.92], [10.388, 9.309, 18.883], [6.906, 7.893, 20.687], [1.824, 2.956, 18.952], [10.395, 0.079, 20.92], [6.918, 6.761, 13.186], [5.355, 5.51, 19.015], [4.98, 2.428, 12.994], [7.042, 10.103, 17.121], [8.545, 8.128, 18.834], [6.838, 6.121, 16.532], [8.953, 8.28, 14.276], [8.27, 3.204, 14.103], [3.447, 9.423, 18.942], [5.952, 4.194, 13.704], [3.469, 5.326, 20.907], [8.313, 1.123, 16.783], [10.123, 9.955, 16.746], [0.322, 8.762, 15.184], [4.86, 9.125, 14.199], [1.577, 6.134, 17.085]]}, "structure_after_r2SCAN": {"cell_angstrom": [10.5, 10.5, 30.0], "elements": "O O O O O O Si Si O Si Si O Si Si O O O Si O O O O O Si O Si O O O O O O Si O O Si Si Si O Si O O O O Si O O O Si O O Si Si Si O Si O O O Si O Si O O O Si O O O Si O O O Hf O Hf O O Hf O O O O O Hf Hf O O O O O O Hf O Hf O O O O Hf O O O O O O Hf Hf Hf Hf O O Hf O O O Hf Hf O O O Hf O O O Hf Hf Hf O Hf O O O Hf Hf O O Hf O O O O O Hf O O O Ce O O O O O Sc O O O O Ce Ce O O Ce O Ce Ce Sc", "tags": "01001011010111000000111110000110010111011001010100001110001000111111111121122112221212221211211211112221111212112222212221212222212112111211211111111111111111111111111", "positions_angstrom": [[6.141, 8.973, 7.685], [8.994, 3.62, 11.09], [9.391, 1.949, 9.444], [10.166, 5.298, 6.638], [0.974, 7.894, 10.323], [6.963, 2.756, 8.797], [8.392, 3.212, 9.569], [8.695, 6.97, 13.562], [1.742, 6.793, 5.866], [4.868, 8.918, 10.785], [8.683, 5.002, 7.245], [8.645, 0.22, 11.508], [2.863, 6.189, 13.639], [0.821, 2.213, 16.039], [5.403, 3.307, 6.839], [3.148, 7.397, 8.043], [1.824, 9.548, 8.368], [3.17, 6.574, 6.639], [3.683, 3.306, 8.817], [4.172, 9.455, 9.434], [2.465, 9.827, 14.383], [2.097, 5.371, 19.047], [0.353, 5.466, 10.796], [3.068, 3.568, 10.315], [5.045, 7.35, 10.449], [0.199, 6.823, 6.389], [8.494, 9.266, 6.961], [4.538, 7.1, 5.91], [6.724, 8.22, 5.389], [3.9, 2.771, 11.416], [2.776, 4.563, 13.436], [7.877, 6.436, 7.023], [0.592, 8.653, 8.955], [1.439, 3.238, 10.468], [10.077, 9.801, 9.438], [9.018, 0.388, 9.925], [0.608, 6.876, 11.505], [7.073, 0.092, 12.054], [7.638, 0.006, 9.199], [5.906, 5.634, 12.936], [2.16, 1.96, 13.439], [3.407, 5.007, 6.89], [8.854, 4.558, 8.818], [1.232, 3.628, 15.278], [5.357, 8.448, 6.328], [1.872, 6.868, 12.529], [4.016, 9.436, 6.67], [0.302, 3.703, 12.813], [8.147, 7.855, 6.178], [7.968, 3.675, 6.559], [6.979, 1.038, 6.851], [7.304, 10.127, 7.672], [1.63, 3.46, 13.731], [4.864, 5.795, 10.222], [10.597, 7.283, 16.553], [4.506, 4.257, 7.806], [0.11, 7.644, 7.791], [5.345, 5.358, 8.719], [6.278, 9.655, 10.986], [3.329, 9.028, 8.118], [9.567, 7.525, 5.411], [6.842, 2.643, 7.187], [6.588, 1.638, 12.116], [9.14, 5.66, 14.429], [4.102, 9.078, 12.198], [2.805, 0.897, 14.516], [3.365, 5.198, 10.484], [4.695, 8.263, 16.132], [5.831, 5.16, 11.376], [0.143, 3.938, 11.194], [9.717, 7.202, 12.287], [6.766, 9.86, 13.471], [10.83, 3.63, 24.586], [3.884, 4.147, 19.199], [8.947, 3.002, 19.026], [10.828, 10.32, 23.061], [5.579, 9.202, 22.774], [7.404, 1.834, 14.964], [5.619, 6.824, 20.53], [5.578, 6.48, 22.574], [5.579, 3.95, 22.764], [7.326, 3.631, 24.584], [8.692, 5.57, 18.723], [9.078, 9.206, 22.768], [5.569, 1.534, 20.493], [7.328, 5.069, 23.054], [10.831, 6.436, 24.526], [10.826, 1.187, 24.538], [3.877, 2.664, 20.714], [2.077, 9.2, 22.769], [7.288, 2.652, 20.855], [5.62, 0.2, 18.962], [2.078, 7.728, 24.158], [3.83, 7.874, 20.534], [5.436, 6.67, 17.163], [9.079, 3.955, 22.772], [4.407, 1.034, 14.28], [2.13, 0.173, 18.881], [3.873, 5.387, 17.19], [7.352, 9.438, 19.161], [5.586, 1.229, 22.577], [9.078, 6.483, 22.572], [3.825, 8.876, 24.588], [7.343, 0.104, 20.905], [10.894, 2.579, 20.639], [0.374, 4.944, 17.289], [7.296, 4.08, 19.406], [2.078, 2.481, 24.163], [9.073, 6.752, 20.399], [5.578, 7.73, 24.161], [10.689, 5.3, 20.776], [2.344, 6.777, 15.037], [10.83, 5.067, 23.055], [3.829, 6.434, 24.53], [2.083, 6.478, 22.572], [10.827, 8.878, 24.585], [3.828, 10.315, 23.06], [9.089, 5.759, 16.652], [7.328, 6.437, 24.529], [7.329, 8.879, 24.587], [9.079, 1.235, 22.577], [2.138, 1.493, 20.456], [2.08, 3.948, 22.768], [4.512, 6.448, 13.424], [3.83, 3.628, 24.585], [3.829, 5.066, 23.055], [9.078, 7.733, 24.156], [5.58, 2.483, 24.159], [3.831, 1.186, 24.529], [9.105, 1.557, 20.542], [2.074, 1.228, 22.58], [5.726, 8.05, 18.686], [2.226, 1.367, 15.959], [7.329, 10.321, 23.062], [10.942, 3.884, 19.015], [10.877, 7.826, 20.521], [3.834, 0.122, 20.892], [9.079, 2.482, 24.163], [2.167, 7.908, 18.447], [8.564, 3.834, 16.241], [7.333, 1.188, 24.537], [8.974, 0.312, 18.954], [7.345, 5.371, 20.962], [2.078, 6.752, 20.46], [10.104, 1.682, 15.063], [10.72, 2.252, 17.504], [5.631, 2.993, 18.89], [10.79, 9.362, 18.859], [7.309, 7.914, 20.692], [2.266, 2.93, 18.892], [10.815, 0.096, 20.877], [7.121, 6.714, 13.12], [5.719, 5.53, 18.958], [5.08, 2.508, 12.935], [7.43, 10.025, 17.122], [8.962, 8.175, 18.842], [7.141, 6.298, 16.4], [8.961, 8.286, 14.445], [8.415, 3.328, 14.22], [3.87, 9.417, 18.899], [6.115, 4.22, 13.698], [3.902, 5.342, 20.882], [8.577, 1.125, 16.789], [10.455, 9.998, 16.66], [0.462, 8.745, 15.121], [4.891, 9.127, 14.205], [1.939, 6.194, 17.086]]}, "run_times": ["melt and quench of 2 cells with the learned potential PET-MAD, 64 runs (167 atoms): 2,553 to 7,236 s each on 4 vCPUs (AMD EPYC, Intel Xeon).", "r²SCAN relaxation, 128 runs (167 atoms): 514 to 8,829 s each on 16 vCPUs (AMD EPYC, Intel Xeon).", "HSE06 single point, 4 runs (167 atoms): 463 to 1,348 s each on 16 vCPUs (AMD EPYC, Intel Xeon)."]}